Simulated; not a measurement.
{"formula": "Cs3Ti3Te11", "space_group": "P2_1/c", "property": "relaxed structure and formation energy", "method": {"name": "r²SCAN+rVV10", "program": "dft", "known_error": "On compounds with a large volume per atom in our tests, it missed measured formation enthalpies by 0.06 eV per atom and volumes by 1.7% on average. Its competing phases and elements may have used any of our builds. Put on one zero, their energies agreed within 0.13 meV per atom in nine of ten, but about one magnetic run in fifty ended in another state."}, "notes": ["The values with spin–orbit coupling rest on a further run, with no atom moved and the spins started along c. All the others leave it out.", "The hull is built from a list of measured and predicted phases of these elements, in the same method. Most of those were relaxed by a learned potential and then loosely by DFT, which in a few left the potential's cell as it was.", "In our tests the cohesive energies of 22 transition metals missed by 0.4 eV per atom on average, and a compound carries its elements' errors in proportion.", "A label such as Cs1 counts that element's sites, in the structure's order.", "The formation energy is relative to bcc Cs, ω-Ti (lower in r²SCAN+rVV10 than its usual form) and trigonal Te.", "Our list of phases has no other structure of this formula, so none was compared.", "Without a U, the gap in r²SCAN+rVV10 of a compound with moments on an open d shell can be several times too narrow.", "r²SCAN+rVV10 can choose the wrong magnetic order, or give one to a crystal that really has none."], "caution": "Some of these results are doubtful; see the notes after them.", "structure": {"cell": {"a": 10.871, "b": 15.444, "c": 18.124, "beta": 124.63}, "sites": [["Cs", "4e", 0.0672, 0.0292, 0.1502], ["Cs", "4e", 0.2103, 0.621, 0.9388], ["Cs", "4e", 0.4302, 0.1092, 0.8792], ["Ti", "4e", 0.1482, 0.7019, 0.1781], ["Ti", "4e", 0.1583, 0.2177, 0.9807], ["Ti", "4e", 0.4556, 0.1883, 0.1774], ["Te", "4e", 0.0559, 0.2122, 0.8081], ["Te", "4e", 0.083, 0.1088, 0.4788], ["Te", "4e", 0.1008, 0.5369, 0.2203], ["Te", "4e", 0.1365, 0.6911, 0.5509], ["Te", "4e", 0.1941, 0.2172, 0.6358], ["Te", "4e", 0.2838, 0.0651, 0.0483], ["Te", "4e", 0.3309, 0.6645, 0.3664], ["Te", "4e", 0.353, 0.5706, 0.1888], ["Te", "4e", 0.3546, 0.661, 0.7357], ["Te", "4e", 0.4192, 0.153, 0.3151], ["Te", "4e", 0.4372, 0.2032, 0.5446]], "relaxed_in": "r²SCAN+rVV10", "before_relaxation": {"source": "a calculated one from the Materials Project", "space_group": "P2_1/c", "cell": {"a": 11.135, "b": 16.117, "c": 18.714, "beta": 126}, "sites": [["Cs", "4e", 0.0681, 0.0284, 0.1508], ["Cs", "4e", 0.2117, 0.6215, 0.9387], ["Cs", "4e", 0.4291, 0.1109, 0.8789], ["Ti", "4e", 0.1532, 0.7028, 0.1783], ["Ti", "4e", 0.1581, 0.2165, 0.9819], ["Ti", "4e", 0.4547, 0.1902, 0.1787], ["Te", "4e", 0.0509, 0.2138, 0.8114], ["Te", "4e", 0.083, 0.1148, 0.4768], ["Te", "4e", 0.1044, 0.5429, 0.2182], ["Te", "4e", 0.1324, 0.6959, 0.5507], ["Te", "4e", 0.1939, 0.2199, 0.6332], ["Te", "4e", 0.2836, 0.07, 0.05], ["Te", "4e", 0.3376, 0.6672, 0.3635], ["Te", "4e", 0.3527, 0.5758, 0.1894], ["Te", "4e", 0.3564, 0.6659, 0.7353], ["Te", "4e", 0.4201, 0.1565, 0.312], ["Te", "4e", 0.4319, 0.2056, 0.5475]]}}, "values": {"formation_energy_eV_per_atom": -0.874, "energy_above_hull_meV_per_atom": 0, "cohesive_energy_eV_per_atom": 3.5, "band_gap_eV": 0.32, "gap_is_direct": false, "least_direct_gap_eV": 0.36, "density_g_per_cm3": 5.16, "volume_Å3_per_atom": 36.82, "magnetic_order": "antiferromagnetic", "kind_of_order_is_decided_in_this_method": false, "net_moment_μB_per_formula_unit": 0.0, "formation_energy_with_spin_orbit_eV_per_atom": -0.869, "band_gap_with_spin_orbit_eV": 0.31, "dimensions_of_bonding": 3, "is_polar": false, "nearest_neighbours_Å": {"Ti–Te": 2.65, "Cs–Te": 3.71}, "neighbours": {"Cs1": "9 Te at 3.71 to 4.21 Å [1 more Te at 4.66 Å]", "Cs2": "10 Te at 3.82 to 4.22 Å [1 more Te at 4.79 Å]", "Cs3": "12 Te at 3.74 to 4.34 Å", "Ti1 and Ti3": "7 Te at 2.72 to 2.94 Å and 1 Ti at 3.17 to 3.20 Å [distorted TiTe₇ pentagonal bipyramid]", "Ti2": "6 Te at 2.65 to 2.95 Å and 2 Ti at 3.17 and 3.20 Å [TiTe₆ octahedron, uneven bonds, angles 63 to 106°]", "Te1": "2 Ti at 2.66 and 2.72 Å (72° apart) and 3 Cs (1 at 3.84, 1 at 3.96 and 1 at 4.17 Å)", "Te2 and Te8": "2 Ti at 2.79 to 2.94 Å, 2 Te at 2.82 to 3.17 Å and 2 Cs at 3.94 to 4.22 Å", "Te3": "1 Ti at 2.79 Å, 3 Te (1 at 3.10, 1 at 3.15 and 1 at 3.17 Å) and 3 Cs (1 at 3.71, 1 at 3.81 and 1 at 3.82 Å)", "Te4": "2 Ti at 2.78 and 2.95 Å, 1 Te at 2.83 Å and 4 Cs at 3.88 to 4.31 Å", "Te5": "2 Ti at 2.80 and 2.89 Å, 1 Te at 2.91 Å and 3 Cs (1 at 4.00, 1 at 4.07 and 1 at 4.21 Å)", "Te6": "2 Ti at 2.65 and 2.76 Å (73° apart) and 4 Cs (2 at 3.74, 1 at 3.77 and 1 at 4.23 Å)", "Te7": "2 Ti at 2.87 Å, 2 Te at 2.92 and 3.10 Å and 3 Cs (1 at 3.89, 1 at 4.05 and 1 at 4.34 Å)", "Te9 and Te11": "2 Ti at 2.82 to 2.91 Å, 2 Te (1 at 2.83 to 2.92 and 1 at 3.34 Å) and 2 Cs at 3.88 to 4.14 Å", "Te10": "1 Ti at 2.79 Å, 1 Te at 2.82 Å (Ti–Te–Te 60°) and 3 Cs (1 at 3.77, 1 at 3.83 and 1 at 3.99 Å)"}, "lowest_mixture_of_other_formulas": [{"formula": "TiTe2", "space_group": "P-3m1", "share_of_atoms": 0.529, "formation_energy_eV_per_atom": -0.83, "structure_is_from": "the Materials Project"}, {"formula": "Cs2Te3", "space_group": "Cmc2_1", "share_of_atoms": 0.368, "formation_energy_eV_per_atom": -0.924, "structure_is_from": "the Materials Project"}, {"formula": "Cs2Te5", "space_group": "Cmcm", "share_of_atoms": 0.103, "formation_energy_eV_per_atom": -0.686, "structure_is_from": "the Materials Project"}], "energy_above_that_mixture_meV_per_atom": -24}, "notes_on_the_results": {"notes": ["DFT reaches this structure both by itself and after a learned potential has taken the relaxation's first steps. No distortion of lower symmetry was looked for, except any that an order of spins or orbitals brings, so the crystal may be unstable against one.", "Through their 7 Te, Ti1 and Ti3 each share faces with 2 Ti. Through its 6 Te, Ti2 shares faces with 2 Ti. That count leaves out Cs.", "The relaxed crystal is itself among the listed phases, one from the Materials Project, and the Materials Project or the COD lists a sample in its space group.", "The magnetic order is undecided, since the lowest states are too close to rank with confidence.", "The band gap is indirect, from Γ to the zone-boundary point k = (0.5, 0.5, 0). The least direct gap lies at Γ. Here k is in the reciprocal axes of the conventional cell.", "Spin–orbit coupling changes the gap by at most a third, and on average narrows the direct gaps by under a third of the least one, so the bands are taken not to be inverted by it. Its band edges weren't searched for again with spin–orbit coupling, so its gap with that may be too wide."]}, "run_times": {"relaxation_and_ground_state": ["The learned potential PET-MAD, first guess at the structure, which DFT may not use (68 atoms): 13 s on 4 vCPUs (Intel Xeon).", "r²SCAN+rVV10 single point, 46 runs: from 41 s (68 atoms, 4 k-points, spin-polarised) to 6.1 min (68 atoms, 12 k-points, spin-polarised, light settings) on 16 vCPUs (Intel Xeon), summing to 2.0 h.", "r²SCAN+rVV10 relaxation, 5 runs (68 atoms, spin-polarised): from 2.7 min (4 k-points, 8 steps) to 33 min (16 k-points, 8 steps) on 16 vCPUs (Intel Xeon), summing to 59 min.", "r²SCAN+rVV10 single point, 6 runs (68 atoms, 12 k-points, spin-polarised, light settings): 15 to 23 min each on 16 vCPUs (Intel Xeon), summing to 1.8 h.", "r²SCAN+rVV10 single point with band energies, 3 runs (68 atoms, spin-polarised): from 3.5 min (6 k-points, bands at 11 k-points) to 20 min (16 k-points, bands at 56 k-points) on 16 vCPUs (Intel Xeon), summing to 30 min.", "r²SCAN+rVV10+SOC single point with band energies (68 atoms, 6 k-points, bands at 11 k-points): 11 min on 16 vCPUs (Intel Xeon).", "Together these used 87 vCPU-hours."]}}